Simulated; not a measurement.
{"formula": "BiInS2", "space_group": "C2/m", "property": "optical response and colour of a metal", "method": {"name": "r²SCAN+rVV10", "program": "dft", "known_error": "In our tests on 21 metals, its reflectance near 633 nm missed the measured one by 4 percentage points in the median, but by 19 to 28 in copper, TiN and AuAl₂, and in an earlier test by 38 in VN."}, "notes": ["The spectrum is that of independent particles, without local fields or spin–orbit coupling. The free electrons' damping isn't calculated, but taken as 0.1 eV. The transitions between bands are smeared by 0.1 eV, and their lifetimes, which would smooth peaks and dips, are left out.", "A reflectance is a flat surface's at normal incidence, and the colour is that of its mirror reflection in daylight. They and ε are means over polarisations. The film is free-standing and has that mean ε, and the sunlight is AM1.5G. The sphere is far smaller than the wavelength, and a value for a range is a mean over photon energy."], "values": {"unscreened_plasma_energy_of_free_electrons_eV": null, "polarisation_of_plasmon_and_onset": "none, as they are those of the mean ε", "lowest_plasmon_eV": null, "interband_onset_eV": 0.64, "reflectance_percent": {"450 nm": 38, "550 nm": 36, "633 nm": 34, "650 nm": 34}, "permittivity_at_633_nm": {"ε1": 13, "ε2": 5.4}, "interband_ε2": {"0.5 eV": 0.32, "0.75 eV": 1.4, "1 eV": 2.3, "1.25 eV": 1.7, "1.5 eV": 3.0, "2 eV": 5.5, "3 eV": 10, "5 eV": 10}, "colour_CIELAB": {"L*": 66, "a*": -1, "b*": -2, "C*": 3}, "sunlight_absorbed_by_an_opaque_piece_percent": 66, "daylight_through_a_10_nm_film_percent": 44, "width_of_hyperbolic_range_eV": 0.0, "absorption_of_a_small_sphere_in_water_um2_per_um3": {"400 to 700 nm": 7.8, "700 to 1350 nm": 1.6}, "mean_interband_ε2_from_800_to_2500_nm": 1.8}, "structure": {"cell": {"a": 16.724, "b": 3.985, "c": 6.391, "beta": 91.28}, "sites": [["Bi", "4i", 0.2466, 0, 0.6824], ["In", "2a", 0, 0, 0], ["In", "2d", 0, 0.5, 0.5], ["S", "4i", 0.0852, 0, 0.6634], ["S", "4i", 0.4156, 0, 0.8277]], "relaxed_in": "r²SCAN+rVV10", "starting_structure": "a calculated one from the Alexandria database"}, "ground_state": {"method": "r²SCAN+rVV10", "program": "dft", "energy_above_hull_meV_per_atom": 32, "magnetic_order": "none"}, "notes_on_the_results": {"notes": ["In this method it is a semimetal, whose few free carriers depend on how the Fermi level is smeared. Their plasma energy comes out about 0.7 eV (1.0 along b, 0.8 at 12° from a and 0.4 at 10° from c), which is too rough to count as a value, and the plasmon gets none either.", "Up to 8 eV, the mean ε₂ of the transitions between bands has local peaks of 12 at 3.3 eV and 11 at 4.7 eV. It first reaches 1 at 0.64 eV.", "At 633 nm, depending on the polarisation, the reflectance runs from 32 to 36%, a contrast of 4 points.", "The absorption of a small sphere of it in water has no strong, clear peak between 0.5 and 5 eV, but rises to 38 μm² per μm³ by 5 eV. The sphere's plasmon needs ε₁ near −3.5 and a small ε₂.", "From 4.59 eV to 6.68 eV, ε₁ is negative for one polarisation and positive for another. But to count as hyperbolic it has to be larger in size than ε₂ in both, and no such range is 0.05 eV wide. Within that stretch it comes nearest at 4.99 eV, where ε is −5.3 + 12i at 14° from a and 3.9 + 9.0i along b.", "The remaining notes are on the crystal's structure and ground state.", "Spin–orbit coupling takes the ground state's density of states at the Fermi level from 0.03 to 0.06 per eV per atom."]}, "run_times": {"this_property": ["r²SCAN+rVV10 single point with independent-particle optics (8 atoms, 288 k-points, 59 empty bands): 5.3 min on 16 vCPUs (AMD EPYC)."]}}